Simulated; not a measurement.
{"series": "dissociative adsorption, as the site changes (reaction: SiH₃Cl(g) → SiH₃* + Cl*; crystal: Si; face: (001)-2×1; cover of the other sites: H)", "what_changes": "the site", "about": "These values are gathered from the members' own records, and the series may have further members that aren't given here. A pair of members is compared in the methods that have both. The methods disagree on it if two put it in opposite orders, each by more than any stated margin, and it's otherwise too close to tell if one is within that margin. Signs are counted likewise. A percentage is null where the mean size is within the margin. Agreement between methods doesn't show that they're right.", "quantities": [{"quantity": "the barrier from the lowest earlier minimum on the surface to the saddle, in eV", "methods_and_checks": [{"for": ["at neighbouring atoms of two dimers in one row (bare Si and bare Si)"], "about": "Plane-wave PAW DFT on slabs in the DFT code, with no zero-point terms. A learned potential proposed the structures, r²SCAN+rVV10 converged them, and any other method is a single point on those. This sort of step missed our check against measurements. Against 3 measured activation energies of hydrides' and HCl's sticking on Si(001) and Ge(001), with zero-point terms added and the lowest of our mechanisms for each, r²SCAN+rVV10 was off by 0.33 eV on average (98% of their mean size), and too low in each. On the same structures the error was 0.26 eV (77%) in HSE06-D3(BJ), 0.21 eV (62%) in rev-vdW-DF2, 0.19 eV (57%) in RPBE. An apparent activation energy of sticking is only a rough measure of the saddle's energy from the gas. RPBE has no dispersion term, so can put a state that dispersion binds, as it does a large adsorbed molecule, far too high. The methods' agreement is therefore also counted without it."}, {"for": ["at the two atoms of one dimer (bare Si and bare Si)"], "about": "Plane-wave PAW DFT on slabs in the DFT code, with no zero-point terms. A learned potential proposed the structures, r²SCAN+rVV10 converged them, and any other method is a single point on those. This sort of step missed our check against measurements. Against 3 measured activation energies of hydrides' and HCl's sticking on Si(001) and Ge(001), with zero-point terms added and the lowest of our mechanisms for each, r²SCAN+rVV10 was off by 0.33 eV on average (98% of their mean size), and too low in each. On the same structures the error was 0.26 eV (77%) in HSE06-D3(BJ), 0.21 eV (62%) in rev-vdW-DF2, 0.19 eV (57%) in RPBE. An apparent activation energy of sticking is only a rough measure of the saddle's energy from the gas. RPBE has no dispersion term, so can put a state that dispersion binds, as it does a large adsorbed molecule, far too high. The methods' agreement is therefore also counted without it. A value “on a cluster” is a hybrid's on the slab, corrected to the named method on a cluster that is cut from it, and so isn't independent of that hybrid's."}], "members": [{"member": "at neighbouring atoms of two dimers in one row (bare Si and bare Si)", "r²SCAN+rVV10": 0.23, "HSE06-D3(BJ)": 0.15, "rev-vdW-DF2": 0.05, "RPBE": 0.18, "ωB97M-V": 0.01}, {"member": "at the two atoms of one dimer (bare Si and bare Si)", "r²SCAN+rVV10": 0.17, "CCSD(T) on a cluster": 0.32, "HSE06-D3(BJ)": 0.19, "rev-vdW-DF2": 0.21, "RPBE": 0.16, "ωB97M-V on a cluster": 0.31}], "agreement": {"margin": 0.03, "all methods but RPBE and CCSD(T) on a cluster and ωB97M-V on a cluster": {"on_each_member's_sign": {"agree": 1, "disagree": 0, "too_close_to_tell": 1}, "on_each_pair's_order": {"agree": 0, "disagree": 1}}, "all methods": {"on_each_member's_sign": {"agree": 1, "disagree": 0, "too_close_to_tell": 1}, "on_each_pair's_order": {"agree": 0, "disagree": 1}}, "HSE06-D3(BJ) against r²SCAN+rVV10": {"on_each_member's_sign": {"agree": 2, "disagree": 0}, "on_each_pair's_order": {"agree": 0, "disagree": 1}, "mean_difference": -0.03, "mean_absolute_difference_as_percent_of_the_mean_size": 25.0, "mean_absolute_difference_in_changes_between_members_as_percent_of_their_mean_size": 166.7}, "rev-vdW-DF2 against r²SCAN+rVV10": {"on_each_member's_sign": {"agree": 2, "disagree": 0}, "on_each_pair's_order": {"agree": 0, "disagree": 1}, "mean_difference": -0.07, "mean_absolute_difference_as_percent_of_the_mean_size": 55.0, "mean_absolute_difference_in_changes_between_members_as_percent_of_their_mean_size": 366.7}, "RPBE against r²SCAN+rVV10": {"on_each_member's_sign": {"agree": 2, "disagree": 0}, "on_each_pair's_order": {"agree": 0, "disagree": 0, "too_close_to_tell": 1}, "mean_difference": -0.03, "mean_absolute_difference_as_percent_of_the_mean_size": 15.0, "mean_absolute_difference_in_changes_between_members_as_percent_of_their_mean_size": 66.7}}}, {"quantity": "the largest rise on the whole way from the reactants to the products, any desorption included, in eV", "methods_and_checks": [{"for": ["at neighbouring atoms of two dimers in one row (bare Si and bare Si)"], "about": "Plane-wave PAW DFT on slabs in the DFT code, with no zero-point terms. A learned potential proposed the structures, r²SCAN+rVV10 converged them, and any other method is a single point on those. This sort of step missed our check against measurements. Against 3 measured activation energies of hydrides' and HCl's sticking on Si(001) and Ge(001), with zero-point terms added and the lowest of our mechanisms for each, r²SCAN+rVV10 was off by 0.33 eV on average (98% of their mean size), and too low in each. On the same structures the error was 0.26 eV (77%) in HSE06-D3(BJ), 0.21 eV (62%) in rev-vdW-DF2, 0.19 eV (57%) in RPBE. An apparent activation energy of sticking is only a rough measure of the saddle's energy from the gas. RPBE has no dispersion term, so can put a state that dispersion binds, as it does a large adsorbed molecule, far too high. The methods' agreement is therefore also counted without it."}, {"for": ["at the two atoms of one dimer (bare Si and bare Si)"], "about": "Plane-wave PAW DFT on slabs in the DFT code, with no zero-point terms. A learned potential proposed the structures, r²SCAN+rVV10 converged them, and any other method is a single point on those. This sort of step missed our check against measurements. Against 3 measured activation energies of hydrides' and HCl's sticking on Si(001) and Ge(001), with zero-point terms added and the lowest of our mechanisms for each, r²SCAN+rVV10 was off by 0.33 eV on average (98% of their mean size), and too low in each. On the same structures the error was 0.26 eV (77%) in HSE06-D3(BJ), 0.21 eV (62%) in rev-vdW-DF2, 0.19 eV (57%) in RPBE. An apparent activation energy of sticking is only a rough measure of the saddle's energy from the gas. RPBE has no dispersion term, so can put a state that dispersion binds, as it does a large adsorbed molecule, far too high. The methods' agreement is therefore also counted without it. A value “on a cluster” is a hybrid's on the slab, corrected to the named method on a cluster that is cut from it, and so isn't independent of that hybrid's."}], "members": [{"member": "at neighbouring atoms of two dimers in one row (bare Si and bare Si)", "r²SCAN+rVV10": 0.23, "HSE06-D3(BJ)": 0.15, "rev-vdW-DF2": 0.05, "RPBE": 0.41, "ωB97M-V": 0.01}, {"member": "at the two atoms of one dimer (bare Si and bare Si)", "r²SCAN+rVV10": 0.17, "CCSD(T) on a cluster": 0.32, "HSE06-D3(BJ)": 0.19, "rev-vdW-DF2": 0.21, "RPBE": 0.33, "ωB97M-V on a cluster": 0.31}], "agreement": {"margin": 0.03, "all methods but RPBE and CCSD(T) on a cluster and ωB97M-V on a cluster": {"on_each_member's_sign": {"agree": 1, "disagree": 0, "too_close_to_tell": 1}, "on_each_pair's_order": {"agree": 0, "disagree": 1}}, "all methods": {"on_each_member's_sign": {"agree": 1, "disagree": 0, "too_close_to_tell": 1}, "on_each_pair's_order": {"agree": 0, "disagree": 1}}, "HSE06-D3(BJ) against r²SCAN+rVV10": {"on_each_member's_sign": {"agree": 2, "disagree": 0}, "on_each_pair's_order": {"agree": 0, "disagree": 1}, "mean_difference": -0.03, "mean_absolute_difference_as_percent_of_the_mean_size": 25.0, "mean_absolute_difference_in_changes_between_members_as_percent_of_their_mean_size": 166.7}, "rev-vdW-DF2 against r²SCAN+rVV10": {"on_each_member's_sign": {"agree": 2, "disagree": 0}, "on_each_pair's_order": {"agree": 0, "disagree": 1}, "mean_difference": -0.07, "mean_absolute_difference_as_percent_of_the_mean_size": 55.0, "mean_absolute_difference_in_changes_between_members_as_percent_of_their_mean_size": 366.7}, "RPBE against r²SCAN+rVV10": {"on_each_member's_sign": {"agree": 2, "disagree": 0}, "on_each_pair's_order": {"agree": 1, "disagree": 0}, "mean_difference": 0.17, "mean_absolute_difference_as_percent_of_the_mean_size": 85.0, "mean_absolute_difference_in_changes_between_members_as_percent_of_their_mean_size": 33.3}}}, {"quantity": "the saddle's energy from the gas, in eV", "methods_and_checks": [{"for": ["at neighbouring atoms of two dimers in one row (bare Si and bare Si)"], "about": "Plane-wave PAW DFT on slabs in the DFT code, with no zero-point terms. A learned potential proposed the structures, r²SCAN+rVV10 converged them, and any other method is a single point on those. This sort of step missed our check against measurements. Against 3 measured activation energies of hydrides' and HCl's sticking on Si(001) and Ge(001), with zero-point terms added and the lowest of our mechanisms for each, r²SCAN+rVV10 was off by 0.33 eV on average (98% of their mean size), and too low in each. On the same structures the error was 0.26 eV (77%) in HSE06-D3(BJ), 0.21 eV (62%) in rev-vdW-DF2, 0.19 eV (57%) in RPBE. An apparent activation energy of sticking is only a rough measure of the saddle's energy from the gas. RPBE has no dispersion term, so can put a state that dispersion binds, as it does a large adsorbed molecule, far too high. The methods' agreement is therefore also counted without it."}, {"for": ["at the two atoms of one dimer (bare Si and bare Si)"], "about": "Plane-wave PAW DFT on slabs in the DFT code, with no zero-point terms. A learned potential proposed the structures, r²SCAN+rVV10 converged them, and any other method is a single point on those. This sort of step missed our check against measurements. Against 3 measured activation energies of hydrides' and HCl's sticking on Si(001) and Ge(001), with zero-point terms added and the lowest of our mechanisms for each, r²SCAN+rVV10 was off by 0.33 eV on average (98% of their mean size), and too low in each. On the same structures the error was 0.26 eV (77%) in HSE06-D3(BJ), 0.21 eV (62%) in rev-vdW-DF2, 0.19 eV (57%) in RPBE. An apparent activation energy of sticking is only a rough measure of the saddle's energy from the gas. RPBE has no dispersion term, so can put a state that dispersion binds, as it does a large adsorbed molecule, far too high. The methods' agreement is therefore also counted without it. A value “on a cluster” is a hybrid's on the slab, corrected to the named method on a cluster that is cut from it, and so isn't independent of that hybrid's."}], "members": [{"member": "at neighbouring atoms of two dimers in one row (bare Si and bare Si)", "r²SCAN+rVV10": -0.08, "HSE06-D3(BJ)": -0.3, "rev-vdW-DF2": -0.28, "RPBE": 0.41, "ωB97M-V": -0.39}, {"member": "at the two atoms of one dimer (bare Si and bare Si)", "r²SCAN+rVV10": -0.26, "CCSD(T) on a cluster": -0.16, "HSE06-D3(BJ)": -0.42, "rev-vdW-DF2": -0.24, "RPBE": 0.25, "ωB97M-V on a cluster": -0.31}], "agreement": {"margin": 0.03, "all methods but RPBE and CCSD(T) on a cluster and ωB97M-V on a cluster": {"on_each_member's_sign": {"agree": 2, "disagree": 0}, "on_each_pair's_order": {"agree": 0, "disagree": 1}}, "all methods": {"on_each_member's_sign": {"agree": 0, "disagree": 2}, "on_each_pair's_order": {"agree": 0, "disagree": 1}}, "HSE06-D3(BJ) against r²SCAN+rVV10": {"on_each_member's_sign": {"agree": 2, "disagree": 0}, "on_each_pair's_order": {"agree": 1, "disagree": 0}, "mean_difference": -0.19, "mean_absolute_difference_as_percent_of_the_mean_size": 111.8, "mean_absolute_difference_in_changes_between_members_as_percent_of_their_mean_size": 33.3}, "rev-vdW-DF2 against r²SCAN+rVV10": {"on_each_member's_sign": {"agree": 2, "disagree": 0}, "on_each_pair's_order": {"agree": 0, "disagree": 1}, "mean_difference": -0.09, "mean_absolute_difference_as_percent_of_the_mean_size": 64.7, "mean_absolute_difference_in_changes_between_members_as_percent_of_their_mean_size": 122.2}, "RPBE against r²SCAN+rVV10": {"on_each_member's_sign": {"agree": 0, "disagree": 2}, "on_each_pair's_order": {"agree": 1, "disagree": 0}, "mean_difference": 0.5, "mean_absolute_difference_as_percent_of_the_mean_size": 294.1, "mean_absolute_difference_in_changes_between_members_as_percent_of_their_mean_size": 11.1}}}, {"quantity": "the adsorption energy, in eV", "methods_and_checks": [{"for": ["at neighbouring atoms of two dimers in one row (bare Si and bare Si)"], "about": "Plane-wave PAW DFT on slabs in the DFT code, with no zero-point terms. A learned potential proposed the structures, r²SCAN+rVV10 converged them, and any other method is a single point on those. This sort of step missed our check against measurements. Against 3 measured activation energies of hydrides' and HCl's sticking on Si(001) and Ge(001), with zero-point terms added and the lowest of our mechanisms for each, r²SCAN+rVV10 was off by 0.33 eV on average (98% of their mean size), and too low in each. On the same structures the error was 0.26 eV (77%) in HSE06-D3(BJ), 0.21 eV (62%) in rev-vdW-DF2, 0.19 eV (57%) in RPBE. An apparent activation energy of sticking is only a rough measure of the saddle's energy from the gas. RPBE has no dispersion term, so can put a state that dispersion binds, as it does a large adsorbed molecule, far too high. The methods' agreement is therefore also counted without it."}, {"for": ["at the two atoms of one dimer (bare Si and bare Si)"], "about": "Plane-wave PAW DFT on slabs in the DFT code, with no zero-point terms. A learned potential proposed the structures, r²SCAN+rVV10 converged them, and any other method is a single point on those. This sort of step missed our check against measurements. Against 3 measured activation energies of hydrides' and HCl's sticking on Si(001) and Ge(001), with zero-point terms added and the lowest of our mechanisms for each, r²SCAN+rVV10 was off by 0.33 eV on average (98% of their mean size), and too low in each. On the same structures the error was 0.26 eV (77%) in HSE06-D3(BJ), 0.21 eV (62%) in rev-vdW-DF2, 0.19 eV (57%) in RPBE. An apparent activation energy of sticking is only a rough measure of the saddle's energy from the gas. RPBE has no dispersion term, so can put a state that dispersion binds, as it does a large adsorbed molecule, far too high. The methods' agreement is therefore also counted without it. A value “on a cluster” is a hybrid's on the slab, corrected to the named method on a cluster that is cut from it, and so isn't independent of that hybrid's."}], "members": [{"member": "at neighbouring atoms of two dimers in one row (bare Si and bare Si)", "r²SCAN+rVV10": -0.31, "HSE06-D3(BJ)": -0.46, "rev-vdW-DF2": -0.32, "RPBE": 0.23, "ωB97M-V": -0.39}, {"member": "at the two atoms of one dimer (bare Si and bare Si)", "r²SCAN+rVV10": -0.43, "CCSD(T) on a cluster": -0.48, "HSE06-D3(BJ)": -0.61, "rev-vdW-DF2": -0.44, "RPBE": 0.33, "ωB97M-V on a cluster": -0.62}], "agreement": {"margin": 0.03, "all methods but RPBE and CCSD(T) on a cluster and ωB97M-V on a cluster": {"on_each_member's_sign": {"agree": 2, "disagree": 0}, "on_each_pair's_order": {"agree": 1, "disagree": 0}}, "all methods": {"on_each_member's_sign": {"agree": 0, "disagree": 2}, "on_each_pair's_order": {"agree": 0, "disagree": 1}}, "HSE06-D3(BJ) against r²SCAN+rVV10": {"on_each_member's_sign": {"agree": 2, "disagree": 0}, "on_each_pair's_order": {"agree": 1, "disagree": 0}, "mean_difference": -0.165, "mean_absolute_difference_as_percent_of_the_mean_size": 44.6, "mean_absolute_difference_in_changes_between_members_as_percent_of_their_mean_size": 25.0}, "rev-vdW-DF2 against r²SCAN+rVV10": {"on_each_member's_sign": {"agree": 2, "disagree": 0}, "on_each_pair's_order": {"agree": 1, "disagree": 0}, "mean_difference": -0.01, "mean_absolute_difference_as_percent_of_the_mean_size": 2.7, "mean_absolute_difference_in_changes_between_members_as_percent_of_their_mean_size": 0.0}, "RPBE against r²SCAN+rVV10": {"on_each_member's_sign": {"agree": 0, "disagree": 2}, "on_each_pair's_order": {"agree": 0, "disagree": 1}, "mean_difference": 0.65, "mean_absolute_difference_as_percent_of_the_mean_size": 175.7, "mean_absolute_difference_in_changes_between_members_as_percent_of_their_mean_size": 183.3}}}, {"quantity": "the reaction energy, in eV", "methods_and_checks": [{"for": ["at neighbouring atoms of two dimers in one row (bare Si and bare Si)"], "about": "Plane-wave PAW DFT on slabs in the DFT code, with no zero-point terms. A learned potential proposed the structures, r²SCAN+rVV10 converged them, and any other method is a single point on those. This sort of step missed our check against measurements. Against 3 measured activation energies of hydrides' and HCl's sticking on Si(001) and Ge(001), with zero-point terms added and the lowest of our mechanisms for each, r²SCAN+rVV10 was off by 0.33 eV on average (98% of their mean size), and too low in each. On the same structures the error was 0.26 eV (77%) in HSE06-D3(BJ), 0.21 eV (62%) in rev-vdW-DF2, 0.19 eV (57%) in RPBE. An apparent activation energy of sticking is only a rough measure of the saddle's energy from the gas. RPBE has no dispersion term, so can put a state that dispersion binds, as it does a large adsorbed molecule, far too high. The methods' agreement is therefore also counted without it."}, {"for": ["at the two atoms of one dimer (bare Si and bare Si)"], "about": "Plane-wave PAW DFT on slabs in the DFT code, with no zero-point terms. A learned potential proposed the structures, r²SCAN+rVV10 converged them, and any other method is a single point on those. This sort of step missed our check against measurements. Against 3 measured activation energies of hydrides' and HCl's sticking on Si(001) and Ge(001), with zero-point terms added and the lowest of our mechanisms for each, r²SCAN+rVV10 was off by 0.33 eV on average (98% of their mean size), and too low in each. On the same structures the error was 0.26 eV (77%) in HSE06-D3(BJ), 0.21 eV (62%) in rev-vdW-DF2, 0.19 eV (57%) in RPBE. An apparent activation energy of sticking is only a rough measure of the saddle's energy from the gas. RPBE has no dispersion term, so can put a state that dispersion binds, as it does a large adsorbed molecule, far too high. The methods' agreement is therefore also counted without it. A value “on a cluster” is a hybrid's on the slab, corrected to the named method on a cluster that is cut from it, and so isn't independent of that hybrid's."}], "members": [{"member": "at neighbouring atoms of two dimers in one row (bare Si and bare Si)", "r²SCAN+rVV10": -2.54, "HSE06-D3(BJ)": -2.72, "rev-vdW-DF2": -2.56, "RPBE": -2.03, "ωB97M-V": -2.88}, {"member": "at the two atoms of one dimer (bare Si and bare Si)", "r²SCAN+rVV10": -2.47, "CCSD(T) on a cluster": -2.46, "HSE06-D3(BJ)": -2.61, "rev-vdW-DF2": -2.3, "RPBE": -1.81, "ωB97M-V on a cluster": -2.53}], "agreement": {"margin": 0.03, "all methods but RPBE and CCSD(T) on a cluster and ωB97M-V on a cluster": {"on_each_member's_sign": {"agree": 2, "disagree": 0}, "on_each_pair's_order": {"agree": 1, "disagree": 0}}, "all methods": {"on_each_member's_sign": {"agree": 2, "disagree": 0}, "on_each_pair's_order": {"agree": 1, "disagree": 0}}, "HSE06-D3(BJ) against r²SCAN+rVV10": {"on_each_member's_sign": {"agree": 2, "disagree": 0}, "on_each_pair's_order": {"agree": 1, "disagree": 0}, "mean_difference": -0.16, "mean_absolute_difference_as_percent_of_the_mean_size": 6.4, "mean_absolute_difference_in_changes_between_members_as_percent_of_their_mean_size": 57.1}, "rev-vdW-DF2 against r²SCAN+rVV10": {"on_each_member's_sign": {"agree": 2, "disagree": 0}, "on_each_pair's_order": {"agree": 1, "disagree": 0}, "mean_difference": 0.075, "mean_absolute_difference_as_percent_of_the_mean_size": 3.8, "mean_absolute_difference_in_changes_between_members_as_percent_of_their_mean_size": 271.4}, "RPBE against r²SCAN+rVV10": {"on_each_member's_sign": {"agree": 2, "disagree": 0}, "on_each_pair's_order": {"agree": 1, "disagree": 0}, "mean_difference": 0.585, "mean_absolute_difference_as_percent_of_the_mean_size": 23.4, "mean_absolute_difference_in_changes_between_members_as_percent_of_their_mean_size": 214.3}}}]}